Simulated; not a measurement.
{"formula": "Zr3MnCo7Ir", "space_group": "R3m", "property": "plasma frequency and Fermi velocity", "method": {"name": "r²SCAN", "program": "The DFT code and BoltzTraP2 26.3.1", "known_error": "In our tests on 28 metals, its plasma frequencies missed the measured ones by 13% in the median and were mostly too high, most of all in the magnets Fe and FeSn, at 1.7 and 2.6 times the measured."}, "notes": ["BoltzTraP2 interpolated the bands from 1008 irreducible k-points. The sums over the Fermi surface are at 300 K, without spin–orbit coupling. The plasma frequency is Drude's, unscreened. All electrons are taken to have one mean free path λ, which isn't calculated. Correlations that make electrons heavier are left out.", "These are the figures of the magnetic order that is given, and can change much with that order.", "The remaining notes are on the crystal's structure and ground state.", "r²SCAN puts the magnetic metals Cr, Fe and Co too low in energy beside many of their compounds, so one that has been made can seem unstable, most of all where that element is among its competing phases.", "r²SCAN can give a metal moments that are too large, or that the real one lacks, and can choose the wrong order."], "values": {"plasma_frequency_eV": 2.53, "rms_fermi_velocity_1e5_m_per_s": 2.04, "resistivity_times_mean_free_path_1e-16_ohm_m2": 17.6, "lowest_plasma_frequency_eV": 2.26, "highest_plasma_frequency_eV": 2.66, "resistivity_times_mean_free_path_along_best_axis_1e-16_ohm_m2": 16.6, "resistivity_times_mean_free_path_along_worst_axis_1e-16_ohm_m2": 20.1, "spin_polarisation_of_current_percent": 4}, "structure": {"cell": {"a": 4.865, "c": 24.43}, "sites": [["Zr", "3a", 0, 0, 0], ["Zr", "3a", 0, 0, 0.1276], ["Zr", "3a", 0, 0, 0.5098], ["Mn", "3a", 0, 0, 0.6297], ["Co", "3a", 0, 0, 0.8171], ["Co", "9b", 0.1652, 0.8348, 0.8987], ["Co", "9b", 0.1682, 0.8318, 0.4025], ["Ir", "3a", 0, 0, 0.3171]], "relaxed_in": "r²SCAN", "starting_structure": "a calculated one, made by putting other elements into a structure from the Materials Project or the Crystallography Open Database and relaxing it with the learned potential PET-OMat"}, "ground_state": {"method": "r²SCAN", "program": "dft", "energy_above_hull_meV_per_atom": 52, "magnetic_order": "ferromagnetic"}, "notes_on_the_results": {"notes": ["The plasma frequency is 2.66 eV in the ab plane and 2.26 along c, with a root mean square of 2.53.", "The resistivity times λ is 16.6 × 10⁻¹⁶ Ω m² in the ab plane and 20.1 along c, with a harmonic mean of 17.6.", "The mean plasma frequency is 1.83 eV for the majority spin and 1.76 eV for the minority spin, which add in squares. In these sums the two spins have 0.28 and 0.54 states per eV and atom, with root-mean-square velocities of 2.52 and 1.74 × 10⁵ m/s. With one relaxation time, the current's spin polarisation is 4%, in favour of the majority spin."]}, "run_times": {"this_property": ["r²SCAN single point with band energies, 10 runs (12 atoms, 578 k-points, spin-polarised): from 30 s (bands at 58 k-points) to 82 s (bands at 336 k-points) on 16 vCPUs (AMD EPYC), summing to 10 min.", "BoltzTraP2, band interpolation and Boltzmann transport, 4 runs (12 atoms): from 6 s (19 bands, 58 irreducible k-points) to 13 s (21 bands, 1,008 irreducible k-points) on 4 vCPUs (AMD EPYC), summing to 34 s.", "Together these used 2.7 vCPU-hours."]}}